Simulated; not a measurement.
{"formula": "ZnMnO(PO4)", "space_group": "C2/c", "property": "effective masses", "method": {"name": "r²SCAN+U without spin–orbit coupling or phonons, as the bare bands' conductivity masses, averaged over each edge's carriers at 300 K", "program": "The DFT code and BoltzTraP2 26.3.1", "known_error": "We have no test on magnets, whose masses depend strongly on the functional and the U."}, "notes": ["A carrier's mass is the harmonic mean over directions.", "The distance to the next band is the least at one k-point, among the states within 0.1 eV of the edge.", "The moments are held in their order, which a real crystal may have lost at 300 K. Another order, even of nearly the same energy, can halve or double a heavy mass.", "Values are capped at 50 mₑ. A heavier mass is only rough, and the interpolation's noise can make it far too light.", "These masses can depend strongly on the U, and with the same U two codes differed by a quarter in one of our tests. Real carriers in such a crystal may hop as small polarons, which are left out.", "The remaining notes are on the crystal's structure and ground state.", "In our tests on oxides, the gap in r²SCAN with a U missed measured ones by 0.5 eV on average, and was about as often too wide as too narrow.", "r²SCAN+U can choose the wrong magnetic order, or give one to a crystal that really has none."], "caution": "Some of these results are doubtful; see the notes after them.", "structure": {"cell": {"a": 7.172, "b": 8.32, "c": 6.834, "beta": 117.61}, "sites": [["Zn", "4e", 0, 0.3109, 0.25], ["Mn", "4a", 0, 0, 0], ["P", "4e", 0, 0.6339, 0.25], ["O", "4e", 0, 0.0851, 0.25], ["O", "8f", 0.0171, 0.2617, 0.5751], ["O", "8f", 0.1847, 0.4898, 0.8542]], "relaxed_in": "r²SCAN+U (U = 1.7 eV on Mn)", "starting_structure": "a calculated one from the Materials Project"}, "values": {"electron_mass_mₑ": 1.2, "electron_masses_by_direction_mₑ": {"at 4° from [101]": 0.77, "along [10−1]": 0.88, "along b": "over 50"}, "electron_density_of_states_mass_mₑ": 2.3, "effective_density_of_conduction_states_at_300_K_per_cm3": 8.5e+19, "distance_to_the_next_conduction_band_of_its_spin_eV": 1.71, "hole_mass_mₑ": 2.9, "hole_masses_by_direction_mₑ": {"at 2° from c": 1.7, "at 2° from the normal to the bc plane": 4.5, "along b": 4.6}, "hole_density_of_states_mass_mₑ": 3.5, "effective_density_of_valence_states_at_300_K_per_cm3": 1.7e+20, "distance_to_the_next_valence_band_of_its_spin_eV": 0.01}, "ground_state": {"method": "r²SCAN+U", "program": "dft", "energy_above_hull_meV_per_atom": 25, "magnetic_order": "antiferromagnetic"}, "notes_on_the_results": {"notes": ["Electrons: 0.77 mₑ at 4° from [101], 0.88 along [10−1] and 220 along b, with a harmonic mean of 1.23. Their density-of-states mass, with all bands and valleys, is 2.26 mₑ. At the edge's own wavevector, the next band of its spin lies 1.92 eV higher. Among the states within 0.1 eV of the edge, that vertical distance falls to about 1.71 eV.", "The gap of these bands, 1.30 eV, is well under HSE06's, 2.77, but HSE06 can overstate the gaps of such compounds, so either may be the nearer.", "The magnetic cell is twice as large as the crystal's primitive cell. That folds the bands, so the next band can be the same one, brought from another wavevector."]}, "run_times": {"this_property": ["r²SCAN+U single point with band energies, 5 runs (32 atoms, 144 k-points, spin-polarised): from 35 s (bands at 52 k-points) to 85 s (bands at 284 k-points) on 16 vCPUs (AMD EPYC), summing to 5.9 min.", "BoltzTraP2, band interpolation and Boltzmann transport (32 atoms, 8 bands, 562 irreducible k-points): 5 s on 4 vCPUs (AMD EPYC).", "Together these used 94 vCPU-minutes."]}}